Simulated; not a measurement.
{"formula": "NbW5Mo6", "space_group": "Immm", "property": "electric field gradients and quadrupole couplings", "method": {"name": "r²SCAN", "program": "dft", "known_error": "In our tests on 74 crystals, 83 quadrupole couplings of various elements lay typically 10% from the measured ones, and within 25% four times in five, though small ones can be far off."}, "notes": ["The gradients are for atoms at rest. Vzz is the tensor's principal value of largest size. A coupling is the size of eQVzz/h, for the isotope's tabulated quadrupole moment Q (Stone, IAEA, INDC(NDS)-0833, 2021). A site's number counts its element's sites in the structure's order.", "Spin–orbit coupling is left out, which can move the gradients at and beside W. In our tests it moved some heavy elements' by next to nothing, and Bi's in Bi₂Se₃ by over half.", "We haven't compared a gradient at W1, W2 and W3 with measurement, so the known error doesn't cover it."], "caution": "Some of these results are doubtful; see the notes after them.", "values": {"sites": {"Nb": {"Vzz_1e21_V_per_m2": 0.64, "asymmetry": 0.12, "Vzz_axis": "along b", "isotope": "93Nb", "quadrupole_coupling_size_MHz": 4.94, "highest_NQR_line_MHz": 0.822}, "W1": {"Vzz_1e21_V_per_m2": -4.84, "asymmetry": 0.22}, "W2": {"Vzz_1e21_V_per_m2": -0.72, "asymmetry": 0.78}, "W3": {"Vzz_1e21_V_per_m2": 2.54, "asymmetry": 0.2}, "Mo1": {"Vzz_1e21_V_per_m2": 1.52, "asymmetry": 0.59, "isotope": "95Mo", "quadrupole_coupling_size_MHz": 0.811, "highest_NQR_line_MHz": 0.229}, "Mo2": {"Vzz_1e21_V_per_m2": 1.22, "asymmetry": 0.17, "isotope": "95Mo", "quadrupole_coupling_size_MHz": 0.649, "highest_NQR_line_MHz": 0.194}}}, "structure": {"cell": {"a": 4.482, "b": 6.335, "c": 13.442}, "sites": [["Nb", "2a", 0, 0, 0], ["W", "2d", 0.5, 0, 0.5], ["W", "4i", 0, 0, 0.3337], ["W", "4j", 0.5, 0, 0.1679], ["Mo", "4h", 0, 0.2481, 0.5], ["Mo", "8l", 0, 0.2509, 0.1677]], "relaxed_in": "r²SCAN", "starting_structure": "a calculated one from the Alexandria database"}, "ground_state": {"method": "r²SCAN", "program": "dft", "energy_above_hull_meV_per_atom": 0, "magnetic_order": "none"}, "notes_on_the_results": {"notes": ["At Nb, a coarser mesh of k-points changes the gradient by 6%.", "By Löwdin's projections, Nb's d orbitals hold 4.29 electrons, and dxy + dx²−y² − (dxz + dyz)/2 − dz² is 0.00, with z along the axis of Vzz. These counts move charge from anions to cations, so they compare only between sites with like neighbours, and to about 0.03 electron. A positive imbalance makes Vzz more positive, but uneven p orbitals, which aren't counted, often outweigh it.", "At W1, W2, W3, Mo1 and Mo2, a coarser mesh of k-points may change the gradient by up to a quarter, or by 0.04 × 10²¹ V/m² where it is small."]}, "run_times": {"this_property": ["r²SCAN single point with electric field gradients, 2 runs (12 atoms): 11 s (480 k-points) and 16 s (960 k-points) on 16 vCPUs (AMD EPYC).", "r²SCAN single point (12 atoms, 480 k-points): 18 s on 16 vCPUs (Intel Xeon).", "Together these used 12 vCPU-minutes."]}}